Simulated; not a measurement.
{"reaction": "Rh(OAc)3 → Rh(OAc)2 + OAc", "what": "Loss of OAc from tris(acetato)rhodium as a radical, in the gas", "ligands": {"OAc": "acetato"}, "about": "Each species is calculated as one uncharged molecule in vacuum, in its lowest form found, whatever its form in a real solid, liquid or vapour. Molecules are chosen to fill series, and some have never been made.", "series": ["Loss of OAc from M(OAc)3 as a radical, in the gas", "Loss of X from RhX3 as a radical, in the gas"], "method": {"program": "The DFT code, in Gaussian basis sets, with all electrons and scalar relativity (X2C).", "structures": "Shapes, conformers and spins were searched with the learned potential OrbMol-v2. The lowest few of each spin were then relaxed in PBE0-D3(BJ), which also gave the harmonic vibrations. That used x2c-TZVPPall on C and H, and the energies' basis on other atoms.", "energies": "Single points on those structures, each with a search for lower electronic states, in x2c-TZVPPall (quadruple zeta from K on) with added diffuse functions, and with no counterpoise correction. Open shells are unrestricted, and so is a singlet where that lowers it. Each species has the spin that is lowest in ωB97M-V, which is the main method. ωB97M(2) is a double hybrid. Its second-order term can fail badly for a partly filled d shell, above all in the first row.", "CCSD(T)": "On restricted Hartree–Fock orbitals, in x2c-TZVPPall, plus MP2's change on going to x2c-QZVPPall with added diffuse functions. Hf to Hg instead have cc-pwCVTZ-PP and cc-pwCVQZ-PP, with core potentials. The valence is correlated, with any shells just under it, and the rest is frozen. It isn't extrapolated to a complete basis. Where CCSD(T)'s reference wasn't Hartree–Fock's lowest determinant, both runs of MP2 kept that reference, by maximum overlap. ", "thermal_terms": "An ideal gas at 1 bar, of rigid rotors with PBE0-D3(BJ)'s unscaled harmonic vibrations. The entropy of modes under about 100 cm⁻¹ is damped by Grimme's formula. Only one conformer counts, so entropies and free energies of floppy molecules are rough. All the methods share these terms, and the spin–orbit shift.", "charges_and_bond_orders": "Intrinsic charges and spin populations come from the DFT code's own form of intrinsic atomic orbitals, and bond orders are Wiberg–Mayer indices in similar orbitals.", "spin_orbit_coupling": "Its shift is that of self-consistent two-component PBE0, in a triple-zeta basis with spin–orbit core potentials on heavy atoms. A light degenerate radical has its first-order lowering instead, and a free F, Cl or Br atom has its hydride's shift plus that lowering (an atom's from the DFT code's built-in PBE atom)."}, "check_against_measurements": "This reaction counts as unchecked, as the check had too few cases like it. On 30 measured transition metals' bond enthalpies (nearly all to F, Cl or methyl, and none of them to Zr or Hf), ωB97M-V is off by a mean of 18 kJ/mol (4.8%), and passes the marks that were set beforehand.", "check_of_the_search": "Of 139 random reactions that were searched again, with 2.5 times the effort and other random starts, 0 of 263 species and 2 of 32 saddles came out over 4 kJ/mol lower. The largest fall in a barrier was 41 kJ/mol (13%). The reaction enthalpies moved by a mean of 0.1 kJ/mol (0.04%). That leaves out 1 whose repeat hadn't ended.", "doubts": ["Some of these results are doubtful; see the notes after them."], "products_less_reactants": {"enthalpy_at_298_K_kJ_per_mol": {"ωB97M-V": 297.1, "PBE0-D3(BJ)": 281.8, "r²SCAN-D4": 301.3, "ωB97M(2)": 318.3, "CCSD(T)": 313.3}, "agreement": "The 5 values agree on its sign. They span 37 kJ/mol, or 12% of ωB97M-V's.", "its_parts_kJ_per_mol": {"ωB97M-V electronic energy": 313.0, "spin–orbit shift": -3.9, "PBE0-D3(BJ) zero-point energy": -14.7, "heating to 298 K": 2.6}, "PBE0-D3(BJ)_entropy_at_298_K_J_per_mol_K": 204, "ωB97M-V_Gibbs_energy_at_1_bar_kJ_per_mol": {"298 K": 236, "500 K": 194, "700 K": 153}, "D3(BJ)_dispersion's_part_of_PBE0's_value_kJ_per_mol": 12.2}, "the_broken_bond_in_PBE0-D3(BJ)": {"ligand": "OAc", "binds": "by 2 of its 2 possible donor atoms", "distances_Å": {"Rh–O": [2.041, 2.042]}, "sum_of_those_bonds'_orders": 0.83, "ligand's_intrinsic_charge_e": -0.39, "ligand's_Bader_charge_e": -0.47, "electronic_energy_to_part_the_unrelaxed_fragments_kJ_per_mol": 398, "their_relaxation_afterwards_kJ_per_mol": {"the rest": -93, "the ligand": -7}}, "ceilings_on_the_rate": {"method": "A rough ceiling, as no path was searched: the equilibrium constant, times the rate at which the two products would rejoin if every collision of hard spheres 5 Å across did so, and at most kT/h. A barrier to rejoining, a change of spin or the need to line up makes the real rate lower, perhaps by powers of ten. It's the forward rate alone, in the high-pressure limit, so a small molecule at a reactor's pressure can be far slower, and a surface far faster. The rates aren't checked against measurements, and an error of 10 kJ/mol changes one 8-fold at 300 °C. The methods share their entropies, whose error can be tenfold too, and isn't in the spread.", "200 °C": {"log10_of_the_rate_per_s": {"ωB97M-V": -12.3, "PBE0-D3(BJ)": -10.6, "r²SCAN-D4": -12.8, "ωB97M(2)": -14.6, "CCSD(T)": -14.1}, "spread_across_methods_in_powers_of_ten": 4.0, "in_ωB97M-V": {"set_by": "the products' parting", "ΔH_kJ_per_mol": 296, "log10_of_the_prefactor_of_exp(−ΔH/RT)_per_s": 20.4}}, "300 °C": {"log10_of_the_rate_per_s": {"ωB97M-V": -6.6, "PBE0-D3(BJ)": -5.2, "r²SCAN-D4": -7.0, "ωB97M(2)": -8.5, "CCSD(T)": -8.1}, "spread_across_methods_in_powers_of_ten": 3.3, "in_ωB97M-V": {"set_by": "the products' parting", "ΔH_kJ_per_mol": 295, "log10_of_the_prefactor_of_exp(−ΔH/RT)_per_s": 20.3}}, "400 °C": {"log10_of_the_rate_per_s": {"ωB97M-V": -2.6, "PBE0-D3(BJ)": -1.4, "r²SCAN-D4": -2.9, "ωB97M(2)": -4.3, "CCSD(T)": -3.9}, "spread_across_methods_in_powers_of_ten": 2.8, "in_ωB97M-V": {"set_by": "the products' parting", "ΔH_kJ_per_mol": 294, "log10_of_the_prefactor_of_exp(−ΔH/RT)_per_s": 20.2}}}, "species": [{"species": "Rh(OAc)3", "name": "tris(acetato)rhodium", "formula": "C6H9O6Rh", "spin": "singlet", "spins_tried": ["singlet", "triplet", "quintet"], "starts_relaxed": {"by the learned potential": 46, "by DFT, until clearly higher": 3}, "in_PBE0-D3(BJ)": {"bonds_to_the_centre": [{"ligand": "OAc", "count": 3, "binds": "by 2 of its 2 possible donor atoms", "distances_Å": {"Rh–O": [2.041, 2.042]}, "sum_of_those_bonds'_orders": 0.83, "ligand's_intrinsic_charge_e": -0.39}], "angles_degrees": {"O–Rh–O": [64, 87, 88, 105, 165]}, "centre's_charge_e": {"intrinsic": 1.17, "Bader": 1.41}, "dipole_moment_D": 0.14, "highest_filled_level_eV": -7.24, "orbital_gap_eV": 5.6, "zero_point_energy_kJ_per_mol": 412.3, "entropy_at_298_K_J_per_mol_K": 497, "strongest_harmonic_infrared_bands_[cm⁻¹,km/mol]": [[711, 298], [1444, 176], [1540, 975], [1550, 220], [1573, 145]], "atoms_Å": "Rh 0.000 0.000 0.000; O 1.552 -0.962 -0.913; C 1.570 -0.072 -1.816; C 2.563 -0.099 -2.919; O 0.710 0.853 -1.713; H 2.783 -1.128 -3.197; H 3.487 0.364 -2.566; H 2.193 0.464 -3.773; O -0.205 -0.922 1.809; C 0.774 -0.255 2.260; C 1.275 -0.437 3.645; O 1.318 0.560 1.456; H 1.614 0.517 4.045; H 0.498 -0.868 4.273; H 2.128 -1.118 3.621; O -1.657 -0.544 -1.061; C -2.341 0.321 -0.436; C -3.795 0.493 -0.678; O -1.720 1.015 0.424; H -4.096 1.512 -0.445; H -4.338 -0.188 -0.019; H -4.037 0.240 -1.708"}}, {"species": "Rh(OAc)2", "name": "bis(acetato)rhodium", "formula": "C4H6O4Rh", "spin": "doublet", "⟨S²⟩_in_ωB97M-V": 0.752, "spins_tried": ["doublet", "quartet"], "starts_relaxed": {"by the learned potential": 38, "by DFT, until clearly higher": 2}, "in_PBE0-D3(BJ)": {"bonds_to_the_centre": [{"ligand": "OAc", "count": 2, "binds": "by 2 of its 2 possible donor atoms", "distances_Å": {"Rh–O": [2.059, 2.06]}, "sum_of_those_bonds'_orders": 0.8, "ligand's_intrinsic_charge_e": -0.46}], "angles_degrees": {"O–Rh–O": [63, 117, 180]}, "centre's_charge_e": {"intrinsic": 0.92, "Bader": 1.08}, "centre's_intrinsic_spin_population": 1.0, "dipole_moment_D": 0.01, "highest_filled_level_eV": -6.85, "orbital_gap_eV": 3.7, "zero_point_energy_kJ_per_mol": 272.6, "entropy_at_298_K_J_per_mol_K": 417, "strongest_harmonic_infrared_bands_[cm⁻¹,km/mol]": [[417, 134], [704, 239], [1445, 132], [1537, 701], [1560, 306]], "atoms_Å": "Rh 0.000 0.000 0.000; O 0.327 1.964 0.525; C -0.567 1.879 1.419; C -0.889 3.021 2.314; O -1.156 0.762 1.525; H -0.737 3.963 1.791; H -0.212 2.994 3.171; H -1.910 2.938 2.680; O -0.327 -1.964 -0.525; C 0.567 -1.880 -1.419; C 0.890 -3.020 -2.315; O 1.156 -0.762 -1.524; H 0.647 -3.963 -1.828; H 0.286 -2.934 -3.221; H 1.939 -2.987 -2.602"}}, {"species": "OAc", "name": "the neutral radical of the acetato ligand", "formula": "C2H3O2", "smiles": "CC([O])=O", "spin": "doublet", "⟨S²⟩_in_ωB97M-V": 0.757}], "notes_on_the_results": {"doubts": ["The DFT code warned of Rh(OAc)2 in r²SCAN-D4 (unstable start), so that method's value is less sure.", "The DFT code warned of OAc in CCSD(T) (other roots, reference not lowest), so that method's value is less sure."]}, "run_times": ["search over shapes, conformers and spins, with the learned potential OrbMol-v2, 3 runs (7 to 22 atoms): 19 to 171 s each on 4 vCPUs (AMD EPYC).", "PBE0-D3(BJ) relaxations and vibrations, in the DFT code (22 atoms): 448 s on 16 vCPUs (AMD EPYC).", "single points in four functionals, with PBE0's charges and bond orders, in the DFT code (22 atoms): 401 s on 16 vCPUs (AMD EPYC).", "PBE0-D3(BJ) relaxations and vibrations, in the DFT code (15 atoms): 699 s on 8 vCPUs (AMD EPYC).", "single points in four functionals, with PBE0's charges and bond orders, in the DFT code (15 atoms): 342 s on 8 vCPUs (AMD EPYC).", "PBE0-D3(BJ) relaxations and vibrations, in the DFT code (7 atoms): 73 s on 4 vCPUs (AMD EPYC).", "single points in four functionals, with PBE0's charges and bond orders, in the DFT code (7 atoms): 21 s on 4 vCPUs (AMD EPYC).", "PBE0 single points without and with spin–orbit coupling, in the DFT code (22 atoms): 34 s on 8 vCPUs (AMD EPYC).", "CCSD(T) in a triple-zeta basis, and MP2 in a quadruple-zeta one, in the DFT code, 2 runs (15 to 22 atoms): 48 to 123 s each on one H200.", "PBE0 single points without and with spin–orbit coupling, in the DFT code, 2 runs (7 to 15 atoms): 17 to 131 s each on 4 vCPUs (AMD EPYC).", "CCSD(T) in a triple-zeta basis, and MP2 in a quadruple-zeta one, in the DFT code, 2 runs (7 atoms): 58 to 77 s each on 8 vCPUs (AMD EPYC, Intel Xeon).", "PBE0-D3(BJ) single points of the two unrelaxed fragments, in the DFT code (15 atoms): 17 s on 8 vCPUs (AMD EPYC)."]}